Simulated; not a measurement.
{"subject": "Diffusion of O in place of N, with one N vacancy, along the Σ13 (320)[001] symmetric tilt boundary of TiN (rock salt)", "series": ["Vacancies, alone or with a guest, diffusing along the Σ13 (320)[001] symmetric tilt boundary of TiN (rock salt), in which the moving element changes", "Diffusion of O in place of N, with one N vacancy, along grain boundaries of TiN (rock salt), in which the boundary changes"], "method": "Plane-wave PAW r²SCAN, at a cutoff of 540 eV, with no spin–orbit coupling, zero-point energy, tunnelling or entropy. The periodic cell has 252 sites and one defect, 9.9 Å from its images. Its size is fixed, as are the atoms at its second boundary, 12.8 Å away. The perfect crystal's cell has 128 sites, and meshes that are about as dense. A learned potential proposed the defect's forms and the hops between them, some of several atoms at once, within about 4.5 Å of the boundary. An optimiser of ours then relaxed on r²SCAN's forces the forms that might be lowest, and the forms and saddles of the lowest routes, aiming at 0.03 eV/Å, on 4 k-points and with a Gaussian smearing of 0.25 eV. Those runs had no spin. It passed by those of the host's hops that the potential, corrected by the case's DFT results, put about 0.3 eV or more under their route's top. Hops in which atoms pass from site to site in a ring round the cell were left out. Each relaxed hop was traced from end to end, in steps that move no atom by more than about 1 Å, so a short one may have no points but its ends and its top. No frequencies were calculated. Each energy is a single point on 23 k-points, with a search for lower electronic states, extrapolated from a smearing of 0.15 eV. There the program solves a few k-points and interpolates to the rest, and the search's trials take a coarser mesh. The other methods are such single points on r²SCAN's deciding structures, on 23 k-points, scaled to their own volume of TiN: PBEsol (510 eV, lengths × 0.9931) and RPBE (510 eV, lengths × 1.01). Lengths, charges and moments are r²SCAN's. A route is a chain of hops that carries O on without end, at least partly along the named direction, and its migration barrier is its highest point over that defect's lowest form. A guest and its vacancy or extra atom travel together, within about half the cell's width, so routes on which they part are left out. Of the host's atoms only N was sent from site to site, so forms and routes with antisites weren't sought, though any that turned up count. They could raise or lower the barrier. Each migration barrier counts from the lowest state in its own cell, so where the boundary binds the mover it can have a higher one than the crystal and still carry more.", "known_errors": "In random cases without a gap, a second search, twice as hard and on another potential, changed the easiest direction's value by 0.03 eV on average (2% of the mean value), and by over 0.1 eV in 4 of 32, and the other direction's by 0.02 eV on average (1% of the mean value), and by over 0.1 eV in 3 of 32. In tests, mostly of metals' grain boundaries, a new search in a cell of about twice the area changed the easiest direction's value by 0.15 eV on average (8% of the mean value), and by over 0.1 eV in 7 of 12, and the other direction's by 0.13 eV on average (6% of the mean value), and by over 0.1 eV in 3 of 11. One ordered boundary or interface at 0 K isn't a real one, which is more disordered and has many routes.", "lab_check": "Too few measurements could be compared to pass or fail our migration barriers in conducting compounds. The mean error of r²SCAN was 1.56 eV for 3 loosely measured activation energies of guests in films of TiN (205% of their size, with all of ours too high). Such measurements disagree widely, and a film may have open gaps between its grains.", "clean_boundary": {"method": "r²SCAN", "crystal": "rock salt", "sigma": 13, "disorientation_deg": 22.62, "energy_J_m2": 2.097, "excess_volume_A": 0.46, "work_of_separation_J_m2": 2.26, "roomiest_hole_radius_A": 2.15, "roomiest_hole_radius_in_the_bulk_A": 1.83, "repeat_in_coincidence_cells": 1, "found_by": "A search of 489 trials on interatomic potentials, ranked by the learned PET-MAD, varied the grains' slide, the boundary's number of atoms and its repeat, at the crystal's composition. r²SCAN relaxed the lowest candidates, and this is the lowest of those that ended soundly, or the simplest that ties with it."}, "in_the_perfect_crystal": [{"defect": "O in place of N, with one N vacancy", "searched": {"PET-MAD": {"starts": 20, "forms": 9, "paths": 31}, "r²SCAN": {"forms": 6, "paths": 2}}, "forms": [{"form": "A", "O": {"neighbours_A": {"Ti": [2.2, 2.21, 2.21, 2.21, 2.21, 2.21]}, "next_atom_beyond_those_A": 2.98, "Voronoi_volume_A3": 10.6, "from_the_nearest_N_site_A": 0.0}, "emptiest_N_site_before_it_was_emptied": {"neighbours_A": {"Ti": [2.12, 2.12, 2.12, 2.12, 2.12, 2.12]}, "next_atom_beyond_those_A": 2.99, "Voronoi_volume_A3": 9.5}, "nearest_atom_to_that_site_now_A": 2.19, "O_to_that_A": 5.18, "over_the_lowest_form_eV": {"r²SCAN": 0.0}}, {"form": "B", "O": {"neighbours_A": {"Ti": [2.2, 2.2, 2.2, 2.2, 2.21, 2.21]}, "next_atom_beyond_those_A": 2.97, "Voronoi_volume_A3": 10.6, "from_the_nearest_N_site_A": 0.0}, "emptiest_N_site_before_it_was_emptied": {"neighbours_A": {"Ti": [2.12, 2.12, 2.12, 2.12, 2.12, 2.12]}, "next_atom_beyond_those_A": 2.99, "Voronoi_volume_A3": 9.5}, "nearest_atom_to_that_site_now_A": 2.18, "O_to_that_A": 5.99, "over_the_lowest_form_eV": {"r²SCAN": 0.02}}, {"form": "C", "O": {"neighbours_A": {"Ti": [2.18, 2.18, 2.2, 2.2, 2.21, 2.21]}, "next_atom_beyond_those_A": 2.97, "Voronoi_volume_A3": 10.5, "from_the_nearest_N_site_A": 0.0}, "emptiest_N_site_before_it_was_emptied": {"neighbours_A": {"Ti": [2.12, 2.12, 2.12, 2.12, 2.12, 2.12]}, "next_atom_beyond_those_A": 2.99, "Voronoi_volume_A3": 9.5}, "nearest_atom_to_that_site_now_A": 2.18, "O_to_that_A": 2.99, "over_the_lowest_form_eV": {"r²SCAN": 0.1}}, {"form": "D", "O": {"neighbours_A": {"Ti": [1.84, 1.84, 2.06, 2.06], "N": [2.32, 2.32]}, "next_atom_beyond_those_A": 3.03, "Voronoi_volume_A3": 10.5, "from_the_nearest_N_site_A": 1.59, "Bader_charge_e": -1.33}, "emptiest_N_site_before_it_was_emptied": {"neighbours_A": {"Ti": [2.12, 2.12, 2.12, 2.12, 2.12, 2.12]}, "next_atom_beyond_those_A": 2.99, "Voronoi_volume_A3": 9.5}, "nearest_atom_to_that_site_now_A": 1.6, "O_to_that_A": 1.6, "over_the_lowest_form_eV": {"r²SCAN": 2.69}}], "main_hops": [{"hop": 1, "between_forms": ["D", "C"], "atoms_that_move_A": [["O", 1.59]], "O_at_the_top": {"neighbours_A": {"Ti": [1.84, 1.84, 2.05, 2.29], "N": [2.39, 2.39]}, "next_atom_beyond_those_A": 2.9, "Voronoi_volume_A3": 10.8, "Bader_charge_e": -1.34}, "top_over_its_two_ends_eV": {"r²SCAN": [0.06, 2.65]}, "top_over_the_lowest_form_eV": {"r²SCAN": 2.75}}, {"hop": 2, "between_forms": ["C", "C"], "atoms_that_move_A": [["N", 2.95]], "N_at_the_top": {"neighbours_A": {"Ti": [1.82, 1.85, 1.99, 2.17]}, "next_atom_beyond_those_A": 2.38, "Voronoi_volume_A3": 10.5, "Bader_charge_e": -1.62}, "top_over_its_two_ends_eV": {"r²SCAN": [3.31, 3.31]}, "top_over_the_lowest_form_eV": {"r²SCAN": 3.41}}], "lowest_route_in_any_direction": {"hops_in_a_repeat": 5, "repeat_A": 3.0, "highest_hop": 2, "migration_barrier_eV": {"r²SCAN": 3.41, "PBEsol": 3.36, "RPBE": 3.01}}}], "at_the_boundary": [{"defect": "O in place of N, with one N vacancy", "searched": {"PET-MAD": {"starts": 292, "forms": 314, "paths": 1393}, "r²SCAN": {"forms": 44, "paths": 13, "further_tops_looked_at": 8}}, "forms": [{"form": "A", "O": {"height_A": 1.69, "neighbours_A": {"Ti": [2.03, 2.06, 2.12, 2.2, 2.21]}, "next_atom_beyond_those_A": 2.64, "Voronoi_volume_A3": 11.0, "from_the_nearest_N_site_A": 0.06, "Bader_charge_e": -1.39}, "emptiest_N_site_before_it_was_emptied": {"height_A": 0.58, "neighbours_A": {"Ti": [2.09, 2.12, 2.12, 2.18, 2.22]}, "next_atom_beyond_those_A": 2.96, "Voronoi_volume_A3": 12.2}, "nearest_atom_to_that_site_now_A": 2.25, "O_to_that_A": 5.12, "over_the_lowest_form_eV": {"r²SCAN": 0.0}}, {"form": "B", "O": {"height_A": 0.69, "neighbours_A": {"Ti": [2.05, 2.14, 2.21, 2.38, 2.5]}, "next_atom_beyond_those_A": 2.92, "Voronoi_volume_A3": 13.5, "from_the_nearest_N_site_A": 0.1, "Bader_charge_e": -1.42}, "emptiest_N_site_before_it_was_emptied": {"height_A": 0.58, "neighbours_A": {"Ti": [2.09, 2.12, 2.12, 2.18, 2.22]}, "next_atom_beyond_those_A": 2.96, "Voronoi_volume_A3": 12.2}, "nearest_atom_to_that_site_now_A": 2.2, "O_to_that_A": 4.24, "over_the_lowest_form_eV": {"r²SCAN": 0.4}}, {"form": "C", "O": {"height_A": 1.68, "neighbours_A": {"Ti": [2.04, 2.05, 2.11, 2.2, 2.2]}, "next_atom_beyond_those_A": 2.63, "Voronoi_volume_A3": 11.0, "from_the_nearest_N_site_A": 0.03, "Bader_charge_e": -1.4}, "emptiest_N_site_before_it_was_emptied": {"height_A": 2.01, "neighbours_A": {"Ti": [2.07, 2.12, 2.12, 2.12, 2.13, 2.15]}, "next_atom_beyond_those_A": 2.93, "Voronoi_volume_A3": 9.5}, "nearest_atom_to_that_site_now_A": 2.15, "O_to_that_A": 2.92, "over_the_lowest_form_eV": {"r²SCAN": 0.41}}, {"form": "D", "O": {"height_A": 0.74, "neighbours_A": {"Ti": [2.11, 2.17, 2.21, 2.31, 2.46]}, "next_atom_beyond_those_A": 2.9, "Voronoi_volume_A3": 13.6, "from_the_nearest_N_site_A": 0.16, "Bader_charge_e": -1.43}, "emptiest_N_site_before_it_was_emptied": {"height_A": 1.94, "neighbours_A": {"Ti": [1.95, 2.0, 2.12, 2.12, 2.22]}, "next_atom_beyond_those_A": 2.9, "Voronoi_volume_A3": 11.0}, "nearest_atom_to_that_site_now_A": 1.96, "O_to_that_A": 3.73, "over_the_lowest_form_eV": {"r²SCAN": 0.54}}, {"form": "E", "O": {"height_A": 2.06, "neighbours_A": {"Ti": [2.12, 2.14, 2.18, 2.18, 2.19]}, "next_atom_beyond_those_A": 2.89, "Voronoi_volume_A3": 11.3, "from_the_nearest_N_site_A": 0.09, "Bader_charge_e": -1.44}, "emptiest_N_site_before_it_was_emptied": {"height_A": 1.67, "neighbours_A": {"Ti": [1.98, 2.03, 2.06, 2.12, 2.12]}, "next_atom_beyond_those_A": 2.65, "Voronoi_volume_A3": 10.4}, "nearest_atom_to_that_site_now_A": 2.01, "O_to_that_A": 2.88, "over_the_lowest_form_eV": {"r²SCAN": 0.56}}, {"form": "F", "O": {"height_A": 0.27, "neighbours_A": {"Ti": [1.84, 1.94, 1.95]}, "next_atom_beyond_those_A": 2.46, "Voronoi_volume_A3": 12.5, "from_the_nearest_N_site_A": 2.22, "Bader_charge_e": -1.24}, "emptiest_N_site_before_it_was_emptied": {"height_A": 0.58, "neighbours_A": {"Ti": [2.09, 2.12, 2.12, 2.18, 2.22]}, "next_atom_beyond_those_A": 2.96, "Voronoi_volume_A3": 12.2}, "nearest_atom_to_that_site_now_A": 2.12, "O_to_that_A": 2.74, "over_the_lowest_form_eV": {"r²SCAN": 0.91}}, {"form": "G", "O": {"height_A": 2.06, "neighbours_A": {"Ti": [2.12, 2.13, 2.16, 2.17, 2.18]}, "next_atom_beyond_those_A": 2.86, "Voronoi_volume_A3": 11.1, "from_the_nearest_N_site_A": 0.09, "Bader_charge_e": -1.44}, "emptiest_N_site_before_it_was_emptied": {"height_A": 0.38, "neighbours_A": {"Ti": [2.05, 2.06, 2.09, 2.1, 2.12, 2.12]}, "next_atom_beyond_those_A": 2.93, "Voronoi_volume_A3": 9.1}, "nearest_atom_to_that_site_now_A": 2.05, "O_to_that_A": 2.96, "over_the_lowest_form_eV": {"r²SCAN": 1.29}}, {"form": "H", "O": {"height_A": 0.85, "neighbours_A": {"Ti": [2.04, 2.13, 2.23, 2.26]}, "next_atom_beyond_those_A": 2.52, "Voronoi_volume_A3": 12.4, "from_the_nearest_N_site_A": 0.3, "Bader_charge_e": -1.4}, "emptiest_N_site_before_it_was_emptied": {"height_A": 0.98, "neighbours_A": {"Ti": [1.95, 1.97, 2.05, 2.12, 2.12]}, "next_atom_beyond_those_A": 2.65, "Voronoi_volume_A3": 10.3}, "nearest_atom_to_that_site_now_A": 1.81, "O_to_that_A": 3.76, "host_atoms_well_off_their_sites": 1, "over_the_lowest_form_eV": {"r²SCAN": 1.3}}], "main_hops": [{"hop": 1, "between_forms": ["F", "B"], "atoms_that_move_A": [["O", 2.76]], "O_at_the_top": {"height_A": 0.03, "neighbours_A": {"Ti": [1.82, 2.04]}, "next_atom_beyond_those_A": 2.5, "Voronoi_volume_A3": 13.4, "Bader_charge_e": -1.27}, "top_over_its_two_ends_eV": {"r²SCAN": [1.11, 1.62]}, "top_over_the_lowest_form_eV": {"r²SCAN": 2.02}}, {"hop": 2, "between_forms": ["H", "D"], "atoms_that_move_A": [["N", 2.28]], "N_at_the_top": {"height_A": 0.51, "neighbours_A": {"Ti": [1.84, 1.87]}, "next_atom_beyond_those_A": 2.33, "Voronoi_volume_A3": 12.6, "Bader_charge_e": -1.61}, "top_over_its_two_ends_eV": {"r²SCAN": [1.36, 2.12]}, "top_over_the_lowest_form_eV": {"r²SCAN": 2.66}}, {"hop": 3, "between_forms": ["C", "E"], "atoms_that_move_A": [["O", 2.85]], "O_at_the_top": {"height_A": 1.83, "neighbours_A": {"Ti": [1.81, 1.82]}, "next_atom_beyond_those_A": 2.12, "Voronoi_volume_A3": 11.2, "Bader_charge_e": -1.35}, "top_over_its_two_ends_eV": {"r²SCAN": [3.13, 2.97]}, "top_over_the_lowest_form_eV": {"r²SCAN": 3.53}}, {"hop": 4, "between_forms": ["one that isn't listed", "one that isn't listed"], "atoms_that_move_A": [["N", 2.94]], "N_at_the_top": {"height_A": 3.99, "neighbours_A": {"Ti": [1.83, 1.84]}, "next_atom_beyond_those_A": 2.24, "Voronoi_volume_A3": 10.7, "Bader_charge_e": -1.65}, "top_over_the_lowest_form_eV": {"r²SCAN": 3.76}}, {"hop": 5, "between_forms": ["E", "G"], "atoms_that_move_A": [["N", 2.93]], "N_at_the_top": {"height_A": 1.17, "neighbours_A": {"Ti": [1.84, 1.86]}, "next_atom_beyond_those_A": 2.21, "Voronoi_volume_A3": 10.9, "Bader_charge_e": -1.66}, "top_over_its_two_ends_eV": {"r²SCAN": [3.26, 2.54]}, "top_over_the_lowest_form_eV": {"r²SCAN": 3.83}}], "lowest_route_along_[001]": {"hops_in_a_repeat": 8, "repeat_A": {"[001]": 4.23, "[2-30]": 0.0}, "highest_hop": 2, "migration_barrier_eV": {"r²SCAN": 2.66, "PBEsol": 2.59, "RPBE": 2.29}}, "lowest_route_along_[2-30]": {"hops_in_a_repeat": 14, "repeat_A": {"[001]": 2.12, "[2-30]": 7.63}, "highest_hop": 5, "migration_barrier_eV": {"r²SCAN": 3.83, "PBEsol": 3.84, "RPBE": 3.44}}}], "result": {"in the perfect crystal": {"migration_barrier_eV": {"r²SCAN": 3.41, "PBEsol": 3.36, "RPBE": 3.01}}, "along [001]": {"migration_barrier_eV": {"r²SCAN": 2.66, "PBEsol": 2.59, "RPBE": 2.29}}, "along [2-30]": {"migration_barrier_eV": {"r²SCAN": 3.83, "PBEsol": 3.84, "RPBE": 3.44}}, "segregation_energy_eV_negative_if_bound": {"r²SCAN": -0.98, "PBEsol": -1.02, "RPBE": -0.77}, "easiest_top_over_the_lowest_state_in_the_perfect_crystal_eV": {"r²SCAN": 1.68, "PBEsol": 1.57, "RPBE": 1.52}, "easiest_direction_less_the_perfect_crystal_eV": {"r²SCAN": -0.75, "PBEsol": -0.77, "RPBE": -0.72}, "agreement": "The methods agree on the sign. In r²SCAN, PBEsol and RPBE the migration barrier is lower along the boundary. They span 0.05 eV, or 6% of the largest.", "with_the_segregation_energy_counted": {"about": "That difference plus the segregation energy is the change in the activation energy of the flux that this defect carries, while it's dilute and in equilibrium with the perfect crystal. A strongly bound one soon fills its sites, and then gains less. Another defect may carry more.", "easiest_direction_less_the_perfect_crystal_eV": {"r²SCAN": -1.72, "PBEsol": -1.8, "RPBE": -1.49}, "agreement": "The methods agree on the sign. In r²SCAN, PBEsol and RPBE that flux has a lower activation energy along the boundary. They span 0.31 eV, or 17% of the largest."}, "log10_rates": {"about": "The common logarithm of (kT/h) exp(−E/kT), per second, with that migration barrier as E. The prefactor is assumed, and entropies and correlation are left out, so it may be off by a few powers of ten. It's for a defect that is already there.", "at_100_C": {"easiest direction": {"r²SCAN": -23.0, "PBEsol": -22.1, "RPBE": -18.0, "spread": 5.0}, "perfect crystal": {"r²SCAN": -33.2, "PBEsol": -32.5, "RPBE": -27.8, "spread": 5.4}}, "at_400_C": {"easiest direction": {"r²SCAN": -6.8, "PBEsol": -6.2, "RPBE": -4.0, "spread": 2.8}, "perfect crystal": {"r²SCAN": -12.4, "PBEsol": -12.0, "RPBE": -9.4, "spread": 3.0}}}}, "structures": {"of": "O in place of N, with one N vacancy, at the boundary, relaxed in r²SCAN", "cell_A": [[6.3483, -7.6297, 0.0], [6.3483, 7.6297, 0.0], [0.0, 0.0, 25.5731]], "boundary_at_z_A": 12.79, "symbols": "Ti Ti Ti Ti Ti Ti Ti Ti Ti Ti Ti Ti Ti Ti Ti N N N N N N N N N N N N N N N N N N Ti Ti Ti Ti Ti Ti Ti Ti Ti Ti Ti Ti Ti Ti Ti Ti Ti Ti Ti Ti Ti Ti Ti Ti Ti Ti Ti Ti Ti Ti Ti Ti Ti Ti Ti Ti Ti Ti Ti Ti Ti Ti Ti Ti Ti Ti Ti Ti Ti Ti Ti Ti Ti Ti Ti Ti Ti Ti Ti Ti Ti Ti Ti Ti Ti Ti Ti Ti Ti Ti Ti Ti Ti Ti Ti Ti Ti Ti Ti Ti Ti Ti Ti Ti Ti Ti Ti Ti Ti Ti Ti Ti Ti Ti Ti Ti Ti Ti Ti Ti Ti Ti Ti Ti Ti Ti Ti Ti Ti Ti Ti N N N N N N N N N N N N N N N N N N N N N N N N N N N N N N N N N N N N N N N N N N N N N N N N N N N N N N N N N N N N N N N N N N N N N N N N N N N N N N N N N N N N N N N N N N N N N N N N N N N N N N N N N N O", "lowest_form_A": [[3.17, 1.77, 0.35], [-1.06, 4.66, 0.65], [1.06, 0.19, 1.71], [1.06, 3.33, 24.52], [1.06, 0.33, 24.52], [7.41, 1.77, 0.35], [3.17, 4.66, 0.65], [5.29, 0.19, 1.71], [5.29, 3.33, 24.52], [5.29, 0.33, 24.52], [11.64, 1.77, 0.35], [7.41, 4.66, 0.65], [9.52, 0.19, 1.71], [9.52, 3.33, 24.52], [9.52, 0.33, 24.52], [1.06, 1.81, 0.38], [1.06, 4.76, 0.58], [3.17, 0.18, 1.67], [-1.06, 6.21, 23.64], [3.17, 3.3, 24.41], [3.17, 0.32, 24.59], [5.29, 1.81, 0.38], [5.29, 4.76, 0.58], [7.41, 0.18, 1.67], [3.17, 6.21, 23.64], [7.41, 3.3, 24.41], [7.41, 0.32, 24.59], [9.52, 1.81, 0.38], [9.52, 4.76, 0.58], [11.64, 0.18, 1.67], [7.41, 6.21, 23.64], [11.64, 3.3, 24.41], [11.64, 0.32, 24.59], [1.06, 3.06, 2.01], [1.06, 5.94, 2.31], [3.18, 1.38, 3.31], [-1.06, 4.34, 3.73], [-1.06, 7.22, 4.44], [1.06, 2.53, 4.99], [1.06, 5.49, 5.53], [3.17, 0.79, 6.2], [3.18, 3.72, 6.75], [-1.06, 6.67, 7.31], [1.06, 2.0, 7.93], [1.06, 4.88, 8.52], [3.16, 0.22, 9.0], [3.18, 3.11, 9.78], [-1.07, 6.01, 10.23], [1.06, 1.35, 10.77], [1.07, 4.42, 11.52], [1.06, 7.32, 11.76], [-1.04, 5.79, 13.09], [3.31, 2.89, 13.39], [1.14, 7.43, 14.48], [1.05, 4.57, 14.85], [1.06, 1.51, 15.46], [-1.06, 6.18, 16.1], [3.16, 3.27, 16.5], [3.19, 0.42, 17.19], [1.06, 5.07, 17.77], [1.06, 2.17, 18.36], [-1.06, 6.86, 18.98], [-1.06, 3.92, 19.54], [3.17, 0.95, 20.1], [1.06, 5.64, 20.7], [1.06, 2.75, 21.33], [-1.06, 7.41, 21.76], [-1.06, 4.5, 22.59], [3.18, 1.62, 23.01], [1.06, 6.31, 23.52], [5.29, 3.06, 2.0], [5.29, 5.94, 2.31], [7.41, 1.38, 3.31], [3.17, 4.34, 3.73], [3.18, 7.22, 4.44], [5.29, 2.53, 4.99], [5.29, 5.48, 5.54], [7.41, 0.79, 6.2], [7.41, 3.72, 6.76], [3.17, 6.67, 7.3], [5.29, 1.99, 7.92], [5.3, 4.88, 8.53], [7.41, 0.2, 9.0], [7.41, 3.12, 9.79], [3.18, 6.0, 10.23], [5.29, 1.32, 10.75], [5.28, 4.34, 11.66], [5.3, 7.32, 11.75], [3.15, 5.82, 13.13], [7.4, 2.92, 13.48], [5.29, 7.43, 14.49], [5.27, 4.53, 14.78], [5.27, 1.67, 15.26], [3.18, 6.2, 16.09], [7.41, 3.27, 16.51], [7.4, 0.4, 17.2], [5.29, 5.06, 17.77], [5.29, 2.15, 18.35], [3.17, 6.85, 18.99], [3.18, 3.91, 19.55], [7.41, 0.96, 20.1], [5.29, 5.63, 20.7], [5.29, 2.75, 21.32], [3.18, 7.41, 21.77], [3.18, 4.51, 22.58], [7.4, 1.61, 23.0], [5.29, 6.32, 23.52], [9.52, 3.06, 2.0], [9.52, 5.94, 2.31], [11.64, 1.38, 3.31], [7.41, 4.34, 3.73], [7.41, 7.22, 4.44], [9.52, 2.53, 4.99], [9.52, 5.48, 5.53], [11.64, 0.79, 6.2], [11.64, 3.72, 6.75], [7.41, 6.67, 7.3], [9.52, 1.99, 7.91], [9.52, 4.88, 8.53], [11.65, 0.22, 9.0], [11.63, 3.13, 9.81], [7.41, 6.03, 10.22], [9.52, 1.32, 10.74], [9.52, 4.34, 11.67], [9.51, 7.32, 11.76], [7.41, 5.84, 13.14], [11.51, 2.91, 13.4], [9.43, 7.44, 14.48], [9.54, 4.55, 14.79], [9.54, 1.63, 15.21], [7.4, 6.18, 16.08], [11.63, 3.27, 16.5], [11.61, 0.42, 17.21], [9.51, 5.08, 17.78], [9.52, 2.15, 18.34], [7.4, 6.87, 18.96], [7.41, 3.92, 19.55], [11.64, 0.96, 20.11], [9.52, 5.63, 20.7], [9.52, 2.75, 21.32], [7.41, 7.4, 21.77], [7.4, 4.5, 22.59], [11.64, 1.62, 23.01], [9.52, 6.32, 23.52], [3.17, 3.1, 2.01], [-1.06, 5.99, 2.51], [1.06, 1.38, 3.29], [1.06, 4.32, 3.74], [1.06, 7.23, 4.41], [3.17, 2.57, 5.01], [-1.06, 5.46, 5.56], [1.06, 0.8, 6.17], [1.06, 3.73, 6.74], [1.06, 6.63, 7.3], [3.18, 2.0, 7.94], [-1.06, 4.88, 8.5], [1.06, 0.21, 9.06], [1.06, 3.17, 9.74], [1.06, 6.05, 10.23], [3.18, 1.43, 10.86], [-1.05, 4.3, 11.63], [-1.06, 7.31, 11.84], [1.05, 5.78, 13.16], [-1.05, 4.49, 14.77], [3.16, 1.62, 15.28], [1.06, 6.22, 16.06], [1.05, 3.32, 16.57], [1.05, 0.4, 17.2], [-1.06, 5.05, 17.8], [3.18, 2.16, 18.35], [1.06, 6.83, 18.94], [1.06, 3.9, 19.54], [1.06, 1.0, 20.1], [-1.06, 5.63, 20.72], [3.17, 2.75, 21.29], [1.06, 7.43, 21.84], [1.06, 4.46, 22.56], [1.06, 1.6, 23.02], [7.41, 3.1, 2.01], [3.17, 5.99, 2.51], [5.29, 1.38, 3.29], [5.29, 4.32, 3.74], [5.29, 7.23, 4.41], [7.41, 2.57, 5.01], [3.18, 5.46, 5.56], [5.29, 0.8, 6.16], [5.29, 3.73, 6.74], [5.29, 6.63, 7.31], [7.41, 1.99, 7.95], [3.18, 4.88, 8.49], [5.28, 0.2, 9.06], [5.29, 3.17, 9.76], [5.3, 6.03, 10.24], [7.41, 1.42, 10.86], [3.17, 4.3, 11.63], [3.18, 7.3, 11.8], [5.29, 5.8, 13.16], [5.3, 2.84, 13.38], [3.18, 7.42, 14.45], [3.16, 4.48, 14.77], [7.4, 1.61, 15.31], [5.29, 6.23, 16.07], [5.29, 3.31, 16.54], [5.29, 0.4, 17.16], [3.18, 5.05, 17.8], [7.4, 2.15, 18.34], [5.28, 6.83, 18.94], [5.29, 3.9, 19.53], [5.29, 1.0, 20.09], [3.17, 5.63, 20.72], [7.41, 2.76, 21.29], [5.29, 7.43, 21.84], [5.29, 4.45, 22.56], [5.29, 1.6, 23.02], [11.64, 3.1, 2.01], [7.41, 5.99, 2.51], [9.52, 1.38, 3.29], [9.52, 4.32, 3.74], [9.52, 7.23, 4.41], [11.64, 2.57, 5.01], [7.41, 5.46, 5.56], [9.52, 0.8, 6.16], [9.52, 3.73, 6.74], [9.52, 6.63, 7.31], [11.64, 2.0, 7.95], [7.41, 4.88, 8.5], [9.53, 0.2, 9.06], [9.52, 3.17, 9.76], [9.52, 6.04, 10.24], [11.63, 1.42, 10.86], [7.4, 4.32, 11.61], [7.4, 7.31, 11.81], [9.53, 5.81, 13.16], [9.51, 2.85, 13.39], [7.4, 7.42, 14.45], [7.4, 4.49, 14.79], [11.64, 1.62, 15.29], [9.52, 6.23, 16.07], [9.52, 3.31, 16.54], [9.52, 0.4, 17.19], [7.4, 5.05, 17.8], [11.63, 2.16, 18.35], [9.52, 6.84, 18.94], [9.52, 3.9, 19.53], [9.52, 1.0, 20.09], [7.41, 5.64, 20.71], [11.64, 2.76, 21.29], [9.52, 7.43, 21.84], [9.52, 4.45, 22.56], [9.52, 1.6, 23.02], [-1.06, 7.4, 14.48]], "top_of_the_easiest_route_A": [[3.17, 1.77, 0.35], [-1.06, 4.66, 0.65], [1.06, 0.19, 1.71], [1.06, 3.33, 24.52], [1.06, 0.33, 24.52], [7.41, 1.77, 0.35], [3.17, 4.66, 0.65], [5.29, 0.19, 1.71], [5.29, 3.33, 24.52], [5.29, 0.33, 24.52], [11.64, 1.77, 0.35], [7.41, 4.66, 0.65], [9.52, 0.19, 1.71], [9.52, 3.33, 24.52], [9.52, 0.33, 24.52], [1.06, 1.81, 0.38], [1.06, 4.76, 0.58], [3.17, 0.18, 1.67], [-1.06, 6.21, 23.64], [3.17, 3.3, 24.41], [3.17, 0.32, 24.59], [5.29, 1.81, 0.38], [5.29, 4.76, 0.58], [7.41, 0.18, 1.67], [3.17, 6.21, 23.64], [7.41, 3.3, 24.41], [7.41, 0.32, 24.59], [9.52, 1.81, 0.38], [9.52, 4.76, 0.58], [11.64, 0.18, 1.67], [7.41, 6.21, 23.64], [11.64, 3.3, 24.41], [11.64, 0.32, 24.59], [1.06, 3.06, 2.0], [1.06, 5.94, 2.32], [3.18, 1.37, 3.31], [-1.05, 4.33, 3.72], [-1.05, 7.19, 4.44], [1.07, 2.51, 4.99], [1.06, 5.46, 5.54], [3.19, 0.77, 6.21], [3.18, 3.68, 6.76], [-1.05, 6.64, 7.33], [1.08, 1.96, 7.89], [1.08, 4.85, 8.54], [3.19, 0.17, 9.0], [3.19, 3.08, 9.8], [-1.04, 5.98, 10.22], [1.05, 1.31, 10.7], [1.07, 4.34, 11.69], [1.24, 7.27, 11.69], [-1.04, 6.03, 13.08], [3.09, 2.97, 13.47], [0.98, 7.48, 14.43], [1.05, 4.58, 14.78], [1.04, 1.68, 15.17], [-1.08, 6.21, 16.07], [3.15, 3.31, 16.52], [3.14, 0.45, 17.22], [1.04, 5.12, 17.77], [1.04, 2.19, 18.33], [-1.07, 6.89, 18.95], [-1.07, 3.94, 19.54], [3.16, 0.98, 20.11], [1.05, 5.65, 20.69], [1.05, 2.76, 21.32], [-1.06, 7.42, 21.77], [-1.06, 4.51, 22.59], [3.17, 1.62, 23.0], [1.06, 6.32, 23.51], [5.29, 3.06, 2.01], [5.29, 5.94, 2.32], [7.41, 1.37, 3.31], [3.18, 4.33, 3.72], [3.18, 7.19, 4.44], [5.3, 2.51, 5.0], [5.31, 5.47, 5.52], [7.41, 0.77, 6.2], [7.42, 3.67, 6.76], [3.19, 6.64, 7.3], [5.31, 1.93, 7.96], [5.3, 4.8, 8.54], [7.43, 0.16, 8.95], [7.42, 3.13, 9.77], [3.2, 5.98, 10.2], [5.23, 1.28, 10.81], [5.29, 4.38, 11.56], [5.32, 7.28, 11.74], [3.2, 5.87, 13.15], [7.46, 2.94, 13.46], [5.29, 7.46, 14.48], [5.27, 4.58, 14.84], [5.27, 1.58, 15.42], [3.14, 6.27, 16.07], [7.4, 3.31, 16.52], [7.4, 0.46, 17.18], [5.28, 5.11, 17.78], [5.28, 2.2, 18.36], [3.16, 6.87, 18.98], [3.16, 3.93, 19.55], [7.4, 0.98, 20.1], [5.28, 5.65, 20.7], [5.28, 2.76, 21.32], [3.17, 7.42, 21.77], [3.17, 4.52, 22.58], [7.4, 1.62, 23.0], [5.29, 6.32, 23.51], [9.52, 3.06, 2.0], [9.52, 5.94, 2.32], [11.64, 1.37, 3.31], [7.41, 4.33, 3.73], [7.42, 7.2, 4.44], [9.53, 2.51, 4.99], [9.53, 5.46, 5.54], [11.65, 0.77, 6.19], [11.65, 3.69, 6.75], [7.42, 6.63, 7.3], [9.53, 1.95, 7.91], [9.53, 4.82, 8.56], [11.66, 0.16, 8.97], [11.65, 3.12, 9.77], [7.41, 5.93, 10.23], [9.69, 1.3, 10.69], [9.52, 4.31, 11.71], [9.36, 7.26, 11.74], [7.38, 5.82, 13.15], [11.64, 3.02, 13.45], [9.49, 7.46, 14.49], [9.52, 4.58, 14.78], [9.5, 1.66, 15.18], [7.39, 6.25, 16.09], [11.63, 3.3, 16.53], [11.63, 0.44, 17.2], [9.51, 5.11, 17.78], [9.51, 2.18, 18.33], [7.39, 6.87, 18.98], [7.4, 3.93, 19.55], [11.63, 0.99, 20.1], [9.52, 5.66, 20.7], [9.52, 2.76, 21.32], [7.4, 7.42, 21.77], [7.4, 4.52, 22.58], [11.64, 1.62, 23.0], [9.52, 6.32, 23.51], [3.18, 3.1, 2.01], [-1.06, 5.98, 2.52], [1.06, 1.37, 3.29], [1.06, 4.3, 3.75], [1.06, 7.21, 4.41], [3.18, 2.55, 5.01], [-1.05, 5.44, 5.56], [1.07, 0.76, 6.16], [1.07, 3.7, 6.74], [1.07, 6.59, 7.3], [3.19, 1.96, 7.95], [-1.05, 4.86, 8.52], [1.07, 0.16, 9.05], [1.07, 3.15, 9.76], [1.08, 6.0, 10.22], [3.17, 1.38, 10.87], [-1.05, 4.34, 11.63], [1.08, 5.83, 13.13], [1.05, 2.89, 13.38], [-1.13, 7.46, 14.5], [-1.07, 4.57, 14.74], [3.15, 1.66, 15.31], [1.04, 6.29, 16.05], [1.04, 3.35, 16.53], [1.04, 0.43, 17.19], [-1.07, 5.08, 17.79], [3.16, 2.19, 18.35], [1.05, 6.86, 18.94], [1.05, 3.92, 19.53], [1.05, 1.02, 20.09], [-1.07, 5.66, 20.71], [3.17, 2.77, 21.29], [1.05, 7.44, 21.84], [1.05, 4.47, 22.56], [1.06, 1.61, 23.02], [7.41, 3.1, 2.01], [3.18, 5.98, 2.51], [5.29, 1.37, 3.29], [5.3, 4.3, 3.75], [5.3, 7.21, 4.4], [7.41, 2.55, 5.01], [3.19, 5.43, 5.55], [5.3, 0.77, 6.17], [5.3, 3.69, 6.75], [5.3, 6.58, 7.3], [7.42, 1.96, 7.96], [3.19, 4.84, 8.49], [5.31, 0.16, 9.11], [5.31, 3.09, 9.8], [5.31, 6.0, 10.23], [6.04, 0.46, 12.28], [3.19, 4.29, 11.65], [3.26, 7.33, 11.8], [5.29, 5.79, 13.17], [3.16, 7.46, 14.43], [3.16, 4.54, 14.8], [7.38, 1.66, 15.3], [5.27, 6.27, 16.08], [5.27, 3.36, 16.57], [5.27, 0.43, 17.18], [3.16, 5.09, 17.8], [7.4, 2.18, 18.35], [5.28, 6.86, 18.95], [5.28, 3.93, 19.54], [5.28, 1.02, 20.1], [3.16, 5.65, 20.72], [7.4, 2.77, 21.29], [5.28, 7.44, 21.84], [5.29, 4.46, 22.56], [5.29, 1.6, 23.03], [11.64, 3.1, 2.01], [7.41, 5.98, 2.52], [9.53, 1.37, 3.29], [9.53, 4.3, 3.75], [9.53, 7.21, 4.41], [11.65, 2.56, 5.01], [7.42, 5.43, 5.56], [9.54, 0.77, 6.16], [9.54, 3.7, 6.74], [9.53, 6.59, 7.31], [11.66, 1.97, 7.94], [7.42, 4.82, 8.5], [9.55, 0.16, 9.04], [9.53, 3.12, 9.79], [9.52, 6.0, 10.24], [11.69, 1.39, 10.81], [7.4, 4.26, 11.65], [7.39, 7.29, 11.79], [9.52, 5.83, 13.16], [9.51, 2.88, 13.4], [7.39, 7.45, 14.45], [7.39, 4.52, 14.8], [11.62, 1.66, 15.3], [9.5, 6.27, 16.08], [9.51, 3.34, 16.54], [9.51, 0.43, 17.18], [7.39, 5.08, 17.8], [11.62, 2.19, 18.34], [9.51, 6.86, 18.95], [9.51, 3.92, 19.53], [9.51, 1.02, 20.09], [7.4, 5.65, 20.73], [11.63, 2.77, 21.29], [9.52, 7.44, 21.84], [9.52, 4.46, 22.56], [9.52, 1.6, 23.03], [-1.09, 10.56, 13.58]]}, "run_times": ["search for forms and paths on the learned potential PET-MAD (251 atoms): 18,193 s on 16 vCPUs (AMD EPYC).", "r²SCAN relaxations of forms, paths and saddles in the DFT code, 13 runs (251 atoms): 36 to 230 s each on one H100.", "force constants on the learned potential PET-MAD, from which DFT's optimiser starts, 12 runs (251 atoms): 181 to 794 s each on 8 vCPUs (AMD EPYC, Intel Xeon).", "search for forms and paths on the learned potential PET-MAD, 10 runs (127 to 251 atoms): 2 to 3,363 s each on 8 vCPUs (AMD EPYC, Intel Xeon).", "r²SCAN single point, with a search for lower electronic states, in the DFT code, 14 runs (251 to 252 atoms): 75 to 110 s each on one H100.", "PBEsol stresses of the perfect crystal, for its lattice, in the DFT code (2 atoms): 5 s on 16 vCPUs (AMD EPYC).", "PBEsol single point, with a search for lower electronic states, in the DFT code, 4 runs (251 to 252 atoms): 38 to 42 s each on one H100.", "RPBE stresses of the perfect crystal, for its lattice, in the DFT code (2 atoms): 5 s on 16 vCPUs (AMD EPYC).", "RPBE single point, with a search for lower electronic states, in the DFT code, 4 runs (251 to 252 atoms): 39 to 48 s each on one H100.", "r²SCAN relaxations of forms, paths and saddles in the DFT code, 5 runs (127 atoms): 209 to 949 s each on 8 vCPUs (AMD EPYC).", "r²SCAN single point, with a search for lower electronic states, in the DFT code, 6 runs (127 atoms): 27 to 42 s each on one H200.", "PBEsol single point, with a search for lower electronic states, in the DFT code, 3 runs (127 atoms): 20 to 25 s each on one H200.", "RPBE single point, with a search for lower electronic states, in the DFT code, 3 runs (127 atoms): 20 to 25 s each on one H200.", "r²SCAN single point, with a search for lower electronic states, in the DFT code (128 atoms): 276 s on 16 vCPUs (AMD EPYC).", "PBEsol single point, with a search for lower electronic states, in the DFT code (128 atoms): 163 s on 16 vCPUs (AMD EPYC).", "RPBE single point, with a search for lower electronic states, in the DFT code (128 atoms): 169 s on 16 vCPUs (AMD EPYC)."]}